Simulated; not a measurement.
{"formula": "C4H12N2O9SU", "space_group": "C2/m", "property": "Bader charges", "method": {"name": "r²SCAN+rVV10, with Bader's analysis of the density", "program": "our DFT code", "known_error": "In our tests on over 100 crystals, our DFT code's and VASP's mean charges of an element differed by 0.01 e in the median, and by about 0.3 e at most, in perchlorates, where our DFT code's match a calculation with all the electrons."}, "notes": ["Sites are numbered by element in the order of the structure's list, and are given only where an element's atoms differ by 0.05 e or more.", "A Bader charge is not an oxidation state: in a salt it's usually smaller, and in an alloy it also counts how the atoms share the space.", "Our own script averages the atoms' charges, and gives any maximum of the density on a bond between two like atoms of a non-metal or metalloid to those atoms.", "The values leave out spin–orbit coupling.", "The remaining notes are on the crystal's structure and ground state.", "The gap in r²SCAN+rVV10 is typically 20 to 30% too narrow, by our tests.", "With spin–orbit coupling a gap in r²SCAN+rVV10 is usually too narrow, so it needn't be nearer the real one than the gap without."], "values": {"mean_charges_e": {"N": -0.08, "H": 0.09, "U": 3.11, "C": 0.24, "O": -1.0, "S": 4.09}, "charges_of_unlike_sites_e": {"N1": 0.89, "N2": -1.06, "O1": -0.48, "O2": -0.91, "O3": -0.9, "O4": -1.4, "O5": -1.39, "O6": -0.58, "O7": -1.4}, "mean_basin_volumes_Å3": {"N": 6.5, "H": 5.8, "U": 14.7, "C": 9.2, "O": 16.3, "S": 3.5}}, "structure": {"cell": {"a": 20.684, "b": 6.938, "c": 8.227, "beta": 96.12}, "sites": [["N", "4i", 0.0089, 0, 0.1945], ["N", "4i", 0.376, 0, 0.1666], ["H", "4i", 0.3781, 0, 0.9119], ["H", "4i", 0.3968, 0, 0.4234], ["H", "8j", 0.0466, 0.3712, 0.6853], ["H", "8j", 0.0574, 0.3705, 0.9757], ["H", "8j", 0.1356, 0.1973, 0.8336], ["H", "8j", 0.1927, 0.3289, 0.7288], ["H", "8j", 0.1997, 0.3289, 0.947], ["U", "4i", 0.1424, 0, 0.3557], ["C", "4i", 0.4129, 0, 0.0205], ["C", "4i", 0.4235, 0, 0.3168], ["C", "8j", 0.1662, 0.3246, 0.8359], ["O", "4i", 0.0456, 0, 0.8767], ["O", "4i", 0.1093, 0, 0.546], ["O", "4i", 0.1726, 0, 0.1623], ["O", "4i", 0.2486, 0, 0.4825], ["O", "4i", 0.2641, 0, 0.7809], ["O", "8j", 0.0395, 0.1553, 0.2337], ["O", "8j", 0.1613, 0.3295, 0.3792], ["S", "4i", 0.2956, 0, 0.6333]], "relaxed_in": "r²SCAN+rVV10", "starting_structure": "a measured one from the Crystallography Open Database"}, "ground_state": {"method": "r²SCAN+rVV10", "program": "our DFT code", "energy_above_hull_meV_per_atom": 292, "magnetic_order": "none"}, "notes_on_the_results": {"notes": ["The basins leave out 3% of the cell, where the density is under 0.001 electrons per bohr³."]}, "run_times": {"this_property": ["Our DFT code, r²SCAN+rVV10 single point with Bader charges (58 atoms, 72 k-points): 2.3 min on 16 vCPUs (Intel Xeon)."]}}